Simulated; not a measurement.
{"formula": "LaNbO4", "space_group": "C2/c", "property": "point defect", "of": {"defect": "O vacancy", "site": ["O", "8f", 0.1497, 0.2949, 0.6602]}, "method": {"name": "r²SCAN supercell at one k-point, searched from several starting structures in PBEsol, corrected for its size, and set against HSE06's band edges", "program": "VASP 6.6.1, with our DFT code for the band edges and the permittivity, and pydefect 0.10.1 for the correction", "known_error": "Seven anion vacancies' levels were 0.6 eV from measured ones on average; formation energies were 0.5 eV off for Schottky and Frenkel pairs, nearly all in halides, and a like calculation of neutral oxygen vacancies was 0.8 eV off."}, "notes": ["The remaining notes are on the crystal's structure and ground state.", "In a wide-gap oxide of Ti, V, Nb, Ta, Mo or W, the gap in r²SCAN is typically 0 to 15% below the measured edge of absorption, by our tests."], "caution": "Some of these results are doubtful; see the notes after them.", "structure": {"cell": {"a": 7.401, "b": 11.563, "c": 5.241, "beta": 131.53}, "sites": [["La", "4e", 0, 0.1287, 0.25], ["Nb", "4e", 0, 0.6069, 0.25], ["O", "8f", 0.1497, 0.2949, 0.6602], ["O", "8f", 0.2386, 0.4665, 0.179]], "relaxed_in": "r²SCAN", "starting_structure": "a measured one from the Crystallography Open Database"}, "values": {"host_band_gap_eV": 5.37, "stable_charges": [2, 1, 0], "further_charges_may_be_stable": true, "transition_levels": [{"charges": "+2/+1", "above_valence_band_eV": 3.65, "below_conduction_band_eV": 1.72}, {"charges": "+1/0", "above_valence_band_eV": 3.85, "below_conduction_band_eV": 1.51}], "formation_energy_with_fermi_level_at_valence_band_top_eV": {"+2": -5.53, "+1": -1.88, "0": 1.98}, "formation_energy_with_fermi_level_in_mid_gap_eV": -0.16, "growth_for_these_energies": {"favours_the_defect": "most", "chemical_potentials_from_elements_at_0_K_eV": {"O": -4.3}, "in_equilibrium_with": ["solid La₃NbO₇ from the Materials Project", "solid LaNb₃O₆ from our own calculations"]}, "opposite_growth": {"chemical_potentials_from_elements_at_0_K_eV": {"O": -1.1}, "in_equilibrium_with": ["O₂ gas at 1000 K and 1 bar"], "adds_to_formation_energy_eV": 3.21}, "unpaired_electrons": {"+2": 0, "+1": 1, "0": 0}, "capture_of_a_carrier": {"charge_before": 1, "captures": "hole", "zero_phonon_line_eV": 3.65, "relaxation_energy_eV": 1.33, "mean_phonon_energy_meV": 46, "huang_rhys_factor": 28.9, "classical_barrier_to_nonradiative_capture_eV": 1.02, "emission_peak_if_radiative_eV": 2.32, "emission_width_at_300_K_eV": 0.69}}, "ground_state": {"method": "r²SCAN", "program": "our DFT code", "energy_above_hull_meV_per_atom": 0, "magnetic_order": "none"}, "notes_on_the_results": {"notes": ["Charges from +2 to 0 were calculated, in a supercell of 60 atoms whose images lie 10.3 Å apart. There, at one mean-value k-point, away from Γ, VASP relaxed six defect structures with PBEsol, and then, with r²SCAN, the best at each charge that the defect held. A relaxation stops, often at its first step in the second functional, once it is predicted to gain under 4 meV more in the first or 8 meV in the second, and that gain is counted. One that runs out of steps may have up to 50 meV left. The size correction (after Kumagai and Oba) uses a static permittivity of 14 to 41 by axis. Of two sites it is on the one that is lowest at a charge of +2, by 0.24 eV in PBEsol. Its other charges were started only there, and on another site its levels may differ.", "Aligned by the mean electrostatic potential, HSE06's valence-band top lies 0.69 eV below r²SCAN's, and its conduction-band bottom 0.39 eV above r²SCAN's, whose gap is 4.29 eV with the supercell's settings. Unless it is said below, a deep level stays put while those edges move, so its depth changes by that edge's shift.", "At a charge of +2, its nearest Nb (at first 1.85 Å away) moves about 0.5 Å outwards. At a charge of +1, with one unpaired electron and 68% of the atoms' spin on one Nb, its nearest Nb (at first 1.85 Å away) moves about 0.2 Å outwards. At a charge of 0, its nearest Nb (at first 1.85 Å away) moves about 0.1 Å inwards.", "At a charge of +1 the defect can capture a hole from the valence-band top, which frees 3.65 eV. The atoms then move, by 3.9 amu^½ Å in mass-weighted distance, and give 1.33 eV to phonons, so the emission peaks at 2.32 eV. Of that relaxation, 0.37 eV is the correction for the cell's size, mostly for the ions' polarisation beyond it. The motion and its forces are only those within the cell. By the forces that set off that motion, the phonons' mean energy is 46 meV, and so the Huang–Rhys factor is 29. That makes the band 0.58 eV wide at half its height in the cold, and 0.69 eV at 300 K. The two states' parabolas cross 1.0 eV up, which is the classical barrier to capture without light. Any error in HSE06's gap passes into these energies. Stiff modes rule the phonons' mean energy, so the Huang–Rhys factor is a lower bound. The hole is taken from its band's edge, though by this method it first traps itself in this crystal, by 0.47 eV, which would lower the zero-phonon line by as much. In our tests in GaN, this method's emission peaks were 0.15 to 0.9 eV too low.", "No run was made at a negative charge, since the search stops where PBEsol shows no level of the defect's own for more electrons, so such a state isn't ruled out.", "O₂ is taken as no richer than at 1000 K and 1 bar, and all else is at 0 K. With the Fermi level less than 2.76 eV above the valence-band top its energy is below zero, so it would form until it had pushed the Fermi level back.", "The charge +1 is stable by only 0.10 eV, which is within this method's error, so it may not be stable at all. In such a compound of Nb, HSE06's gap may be too wide as well as too narrow, and the levels' depths err with it. The edges' error also passes into the formation energies of charged states, and of those with a shallow or localised carrier."]}, "run_times": {"this_property": ["Our DFT code, r²SCAN single point (12 atoms, 60 k-points): 9 s on 4 vCPUs (AMD EPYC).", "Our DFT code, HSE06 single point with band energies (12 atoms, 32 k-points, bands at 6 k-points): 83 s on 16 vCPUs (AMD EPYC).", "Our DFT code, r²SCAN single point with band energies (12 atoms, 128 k-points, bands at 4 k-points): 12 s on 4 vCPUs (AMD EPYC).", "Our DFT code, r²SCAN DFPT Γ-point phonons, permittivity and Born charges with their ground state (12 atoms, 60 k-points, further k-points of its own for the field's response): 13 s on 16 vCPUs (AMD EPYC).", "Our DFT code, r²SCAN DFPT Γ-point phonons with their ground state (12 atoms, 224 k-points): 48 s on 16 vCPUs (Intel Xeon).", "pydefect, finite-size charge corrections, 9 runs: 1 to 4 s each on 4 vCPUs (AMD EPYC), summing to 19 s.", "Its runs, timed or not, include those on the perfect crystal, and any on an element, but not those behind its hull of competing phases."]}}